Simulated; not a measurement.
{"formula": "SrCa2", "space_group": "P-3m1", "property": "relaxed structure and formation energy", "method": {"name": "r²SCAN", "program": "dft", "known_error": "On alloys and other crystals with few anions or none in our tests, it missed measured formation enthalpies by 0.05 eV per atom and volumes by 1.5% on average. Its competing phases and elements may have used any of our builds. Put on one zero, their energies agreed within 0.13 meV per atom in nine of ten, but about one magnetic run in fifty ended in another state."}, "notes": ["A learned potential took the relaxation's first steps, and DFT finished it. No distortion of lower symmetry was looked for, except any that an order of spins or orbitals brings, so the crystal may be unstable against one.", "The hull is built from a list of measured and predicted phases of these elements, in the same method. Most of those were relaxed by a learned potential and then loosely by DFT, which in a few left the potential's cell as it was.", "The states at the Fermi level are averaged over about 0.1 eV.", "The formation energy is relative to fcc Sr (ferromagnetic in r²SCAN, unlike the real metal; the moments lower that metal by about 8 meV per Sr atom) and fcc Ca."], "caution": "Some of these results are doubtful; see the notes after them.", "values": {"formation_energy_eV_per_atom": 0.025, "energy_above_hull_meV_per_atom": 30, "cohesive_energy_eV_per_atom": 1.96, "band_gap_eV": 0.0, "states_at_fermi_level_per_eV_per_atom": 1.03, "unenhanced_sommerfeld_coefficient_mJ_per_K2_per_mol_of_atoms": 2.43, "density_g_per_cm3": 1.96, "volume_Å3_per_atom": 47.34, "magnetic_order": "ferromagnetic", "kind_of_order_is_decided_in_this_method": false, "net_moment_μB_per_formula_unit": 0.51, "dimensions_of_bonding": 3, "is_polar": false, "nearest_neighbours_Å": {"Ca–Ca": 3.93, "Sr–Sr": 4.07}, "neighbours": {"Sr": "6 Sr at 4.07 Å and 6 Ca at 4.12 Å [cuboctahedron]", "Ca": "9 Ca (3 at 3.93 and 6 at 4.07 Å) and 3 Sr at 4.12 Å [cuboctahedron]"}, "lowest_mixture_of_other_formulas": [{"formula": "Sr2Ca", "space_group": "P-3m1", "share_of_atoms": 0.5, "formation_energy_eV_per_atom": -0.01, "structure_is_from": "our own calculations"}, {"formula": "Ca", "share_of_atoms": 0.5}], "energy_above_that_mixture_meV_per_atom": 30}, "structure": {"cell": {"a": 4.067, "c": 9.914}, "sites": [["Sr", "1a", 0, 0, 0], ["Ca", "2d", "1/3", "2/3", 0.3409]], "relaxed_in": "r²SCAN", "before_relaxation": {"source": "a calculated one from the Alexandria database", "space_group": "P-3m1", "cell": {"a": 4.028, "c": 9.794}, "sites": [["Sr", "1a", 0, 0, 0], ["Ca", "2d", "1/3", "2/3", 0.3406]]}}, "notes_on_the_results": {"notes": ["Another structure of this formula, one built by analogy in space group P-62m, lies 29 meV per atom below the crystal. That structure has a formation energy of −0.005 eV per atom and 47.7 Å³ per atom, and is listed with 6 atoms in its primitive cell. On its own mesh of k-points, that structure's gap is zero in r²SCAN.", "The magnetic order is undecided, since a rougher run with opposed spins, which are slight within the atomic spheres, ended near or below parallel spins and wasn't followed up. DFT often gives a metal weak moments that the real one lacks, so this one's may not be real."]}, "run_times": {"relaxation_and_ground_state": ["The learned potential PET-MAD, first guess at the structure, which DFT may not use (3 atoms): 9 s on 4 vCPUs (AMD EPYC).", "r²SCAN single point, 5 runs: from 6 s (3 atoms, 400 k-points, light settings) to 18 s (6 atoms, 200 k-points, spin-polarised, light settings) on 4 vCPUs (AMD EPYC), summing to 61 s.", "r²SCAN single point, 2 runs (6 atoms, 200 k-points, spin-polarised, light settings): 10 to 18 s each on 16 vCPUs (AMD EPYC).", "r²SCAN relaxation (3 atoms, 243 k-points, spin-polarised, 5 steps): 26 s on 4 vCPUs (AMD EPYC).", "r²SCAN relaxation, 2 runs (3 atoms, 1,792 k-points): 9 s (4 steps) and 27 s (spin-polarised, 3 steps) on 16 vCPUs (AMD EPYC).", "r²SCAN single point with band energies (3 atoms, 1,792 k-points, bands at 206 k-points, spin-polarised): 19 s on 16 vCPUs (AMD EPYC).", "Together these used 29 vCPU-minutes."]}}